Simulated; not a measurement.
{"formula": "ScIr2", "space_group": "Fd-3m", "property": "relaxed structure and ground state", "method": {"name": "r²SCAN+D3", "program": "dft", "in_general": "The crystal is relaxed with density functional theory in a plane-wave PAW code, using r²SCAN+D3, with spin. That is r²SCAN, a meta-GGA functional, with the D3(BJ) correction for dispersion forces. DFT starts from a learned potential's guess (PET-MAD or PET-OMat) where that lies near the starting structure, and from the starting structure too where the guess goes far. A few collinear magnetic orders are tried wherever a moment survives, and the relaxation keeps the starting symmetry unless such an order lowers it. All this is at 0 K, for perfectly ordered crystals, without zero-point energy, spin–orbit coupling or a Hubbard U. D3 adds an attraction between pairs of atoms, whose strength goes by their elements and their numbers of neighbours. It is used with Becke–Johnson damping and without its three-body term. D4 has one, but its pair terms differ too, since they depend on charges and have other fitted numbers. In the binding between layers, chains or molecules, that difference outweighed the triples in about half of 38 crystals that we compared. For some elements the pairs' strength can change abruptly with the number of neighbours, which put steps of up to 75 meV per atom in the energies of their measured crystals as we scaled the cells. Such steps turned up with Cr, Mn, Fe, Co, Ni, Ge, Mo, Tc, Ru, Pd, In, Sn, W, Re, Tl and Pb, though seldom with some of them."}, "structure": {"origin_choice": 2, "cell": {"a": 7.33}, "sites": [["Sc", "8a", 0.125, 0.125, 0.125], ["Ir", "16d", 0.5, 0.5, 0.5]], "relaxed_in": "r²SCAN+D3", "starting_structure": "a measured one from the Crystallography Open Database", "before_relaxation": {"space_group": "Fd-3m", "origin_choice": 2, "cell": {"a": 7.348}, "sites": [["Sc", "8a", 0.125, 0.125, 0.125], ["Ir", "16d", 0.5, 0.5, 0.5]]}}, "values": {"volume_Å3_per_atom": 16.41, "density_g_per_cm3": 14.49, "formation_energy_eV_per_atom": -0.806, "band_gap_eV": 0.0, "magnetic_order": "none"}, "measured": ["Measured at an unlisted temperature: a = 7.348 Å (Compton and Matthias, Acta Crystallographica 12, 651, 1959; COD 2310175). The relaxed volume is 0.7% smaller."], "notes_on_the_results": {"notes": ["Relaxed ScIr₂: space group Fd-3m, 6 atoms in the primitive cell, 16.41 Å³ per atom, 14.49 g/cm³", "Neighbours: Sc has 12 Ir at 3.04 Å and 4 Sc at 3.17 Å. Ir has 6 Ir at 2.59 Å and 6 Sc at 3.04 Å [icosahedron].", "Formation energy: −0.806 eV per atom, from hcp Sc (space group P6_3/mmc, ferromagnetic in r²SCAN+D3, unlike the real metal; the moments lower it by about 40 meV per atom) and fcc Ir (space group Fm-3m).", "Magnetism: no moments. No lower state came from starting with parallel spins.", "Band gap (r²SCAN+D3): none, so it is a metal. The density of states at the Fermi level, averaged over about 0.1 eV, is 0.60 per eV per atom."]}, "run_times": {"this_calculation": ["r²SCAN+D3 single point, 5 runs (6 atoms): from 4 s (7×7×7 k-mesh, light settings) to 6 s (1,024 k-points) on 4 vCPUs (Intel Xeon), summing to 26 s.", "r²SCAN+D3 relaxation (6 atoms, 7×7×7 k-mesh, 5 steps): 7 s on 4 vCPUs (Intel Xeon).", "r²SCAN+D3 single point with band energies (6 atoms, 432 k-points, bands at 96 k-points): 8 s on 4 vCPUs (Intel Xeon).", "s-dftd3, D3 dispersion energies at several volumes (6 atoms): 1 s on 4 vCPUs (AMD EPYC).", "Together these used 2.8 vCPU-minutes."]}}